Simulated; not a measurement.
{"formula": "RuAl5", "space_group": "I4/mcm", "property": "optical response and colour of a metal", "method": {"name": "r²SCAN", "program": "dft", "known_error": "In our tests on 21 metals, its reflectance near 633 nm missed the measured one by 4 percentage points in the median, but by 19 to 28 in copper, TiN and AuAl₂, and in an earlier test by 38 in VN."}, "notes": ["The spectrum is that of independent particles, without local fields or spin–orbit coupling. The free electrons' damping isn't calculated, but taken as 0.1 eV. The transitions between bands are smeared by 0.1 eV, and their lifetimes, which would smooth peaks and dips, are left out.", "A reflectance is a flat surface's at normal incidence, and the colour is that of its mirror reflection in daylight. They and ε are means over polarisations. The film is free-standing and has that mean ε, and the sunlight is AM1.5G. The sphere is far smaller than the wavelength, and a value for a range is a mean over photon energy. The dip is the lowest clear local minimum from 390 to 750 nm, and its place is only rough.", "The lowest plasmon is taken as the first energy at which ε₁ rises through zero with an ε₂ under 2, or under 5 if that zero is sharp. The strongest peak of energy loss can lie far higher. Over 8 eV ε₁ often grazes zero, so the plasmon can be many eV wide, and another zero could have counted. Its energy hasn't been tested against measurement."], "values": {"unscreened_plasma_energy_of_free_electrons_eV": 3.55, "polarisation_of_plasmon_and_onset": "none, as they are those of the mean ε", "lowest_plasmon_eV": 17.95, "interband_onset_eV": null, "reflectance_percent": {"450 nm": 47, "550 nm": 50, "633 nm": 48, "650 nm": 48}, "permittivity_at_633_nm": {"ε1": 8.0, "ε2": 21}, "dip_in_reflectance": {"wavelength_nm": 420, "reflectance_percent": 47}, "interband_ε2": {"0.5 eV": 48, "0.75 eV": 26, "1 eV": 19, "1.25 eV": 23, "1.5 eV": 20, "2 eV": 21, "3 eV": 17, "5 eV": 11}, "colour_CIELAB": {"L*": 76, "a*": -2, "b*": 2, "C*": 3}, "sunlight_absorbed_by_an_opaque_piece_percent": 47, "daylight_through_a_10_nm_film_percent": 22, "width_of_hyperbolic_range_eV": 0.0, "absorption_of_a_small_sphere_in_water_um2_per_um3": {"400 to 700 nm": 11, "700 to 1350 nm": 6.0}, "mean_interband_ε2_from_800_to_2500_nm": 25}, "structure": {"cell": {"a": 6.396, "c": 9.699}, "sites": [["Ru", "4a", 0, 0, 0.25], ["Al", "4c", 0, 0, 0], ["Al", "16l", 0.1541, 0.6541, 0.1467]], "relaxed_in": "r²SCAN", "starting_structure": "a calculated one from the Alexandria database"}, "ground_state": {"method": "r²SCAN", "program": "dft", "energy_above_hull_meV_per_atom": 59, "magnetic_order": "none"}, "notes_on_the_results": {"notes": ["The free electrons' plasma energy is 3.55 eV (3.5 across c and 3.6 along c). The mean ε₁ first rises through zero at 0.98 eV, but with an ε₂ of 21 that is too damped to count as a plasmon. The lowest zero that is sharp, or has little loss, is the plasmon at 17.95 eV.", "Up to 8 eV, the mean ε₂ of the transitions between bands has a local peak of 21 at 3.6 eV. It is already over 1 at 0.3 eV, the lowest energy that is looked at, so no onset is given. A clear window, in which it stays under 1 just above the plasmon, is looked for only where the plasmon lies under 5 eV.", "At 633 nm, by axis, ε is 6.1 + 14i across c and 12 + 34i along c. Depending on the polarisation, it reflects 42% across c and 58% along c, a contrast of 16 points.", "The absorption of a small sphere of it in water has no strong, clear peak between 0.5 and 5 eV, but rises to 48 μm² per μm³ by 5 eV. The sphere's plasmon needs ε₁ near −3.5 and a small ε₂.", "From 2.12 eV to 2.86 eV, ε₁ is negative for one polarisation and positive for another, and that is the widest of several such stretches. But to count as hyperbolic it has to be larger in size than ε₂ in both, and no such range is 0.05 eV wide. Within that stretch it comes nearest at 2.28 eV, where ε is 8.2 + 15i across c and −6.5 + 26i along c."]}, "run_times": {"this_property": ["r²SCAN single point with independent-particle optics (12 atoms, 7×7×7 k-mesh, 70 empty bands): 4.8 min on 4 vCPUs (AMD EPYC)."]}}